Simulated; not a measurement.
{"property": "XPS core-level shifts at a defect", "host": "4H-SiC", "formula": "SiC", "space_group": "P6_3mc", "defect": "C on a site of Si next to Ti on a site of Si", "symbol": "C_Si–Ti_Si(0)", "charge": 0, "series": ["Core-level shifts of Ti in 4H-SiC", "Core-level shifts of the host's atoms around a guest on a site of Si next to C on a site of Si in 4H-SiC"], "method": "Every value is calculated by DFT, and not measured, in the plane-wave PAW program VASP 6.6.1. The cell has 160 sites, on a lattice from r²SCAN in our DFT code, with one mean-value k-point, a cutoff of 410 eV and the PAW files C, Si_GW and Ti_sv. The start is the lowest state of this charge in an earlier search of many sites, shapes and spins, in r²SCAN and HSE06. Its relaxation is in the meta-GGA r²SCAN, as a closed shell. That state's bonds, charges and core levels are used to choose at most three atoms, within 5.5 Å of the defect. On that structure, r²SCAN, the screened hybrid HSE06 and the GGA PBEsol give each one's binding energy as the difference of two total energies (ΔSCF), without and with a whole core hole. Its electron leaves the cell, the valence electrons relax, and the atoms and the other core electrons are held. The hole has no spin, and there is no spin–orbit coupling. Such an energy holds a constant of the PAW file, so only its shift is given, from a reference in the same supercell. Our own code aligns each cell with the perfect one by its far atoms' core levels, and takes out the potential of a charged defect's images, as Kumagai and Oba's point charges (Phys. Rev. B 89, 195205) in the crystal's calculated static permittivity. Bader charges are from critic2, with the smooth valence density summed in the whole density's basins, so they can differ from all-electron ones. The warm-ups start from neutral atoms' density, which in a charged cell draws a harmless warning from VASP's mixer (BRMIX).", "definitions": "A positive shift is to a higher binding energy. It's that between two peaks of one sample, with one Fermi level, in the limit of few defects. A defect that moves the Fermi level also moves all the peaks together, which isn't counted. A charged defect's own potential is counted, with no screening by free carriers or by a nearby defect of the other sign. The initial-state part is from the Kohn–Sham core level in the ground state, and the screening part is the rest, which is negative where the electrons screen the hole better than at the reference. The final state is the one that an SCF with a closed shell reached, and there are no satellites, widths or intensities. Few atoms lie beside a dilute defect, so a shift doesn't show that its peak could be seen. A small v is a vacancy.", "lab_check": "This method missed its lab check, whose mark was a mean miss of 25%. On 36 shifts of a host's atom with one or two known bonds changed, r²SCAN's mean miss was 0.63 eV, or 56% of the measured shifts' mean size (59% in HSE06 and 52% in PBEsol). Of the 34 that were measured at 0.3 eV or more, it gave 33 the right sign and 1 almost no shift, but it gave the smaller shift of Si–H in silicon the wrong sign. All are lines of O, C, Si, Ge or As, so no metal's line was checked, and none was measured at a lone defect in a bulk crystal. They are of the same bond at a surface, at an interface or in a film, where its strain, screening and charge differ. Our shift was too large in 13 of the 14 where our defect was charged (mostly O–H), and too small in 15 of the 22 where it was neutral. On 6 shifts between two forms of a guest, mostly in heavily doped or implanted samples, r²SCAN's mean miss was 2.55 eV (89%), with every sign right. Most of that miss is from two shifts in SiO₂ between forms of opposite charge, which it made about 2.5 times too large.", "known_error": "In our tests in r²SCAN, a cell about twice as large moved 35 shifts at 16 charged defects by a mean 0.02 eV (1.5% of their mean size) and at most 0.08, and 12 shifts at 6 neutral ones by a mean 0.04 eV (6%) and at most 0.15, at a deep defect in silicon. A cutoff of 600 eV with harder PAW files for the light elements moved 20 shifts by a mean 0.01 eV (0.7%). Like atoms' core levels in the perfect cells differ by up to 0.04 eV, and mostly by under 0.01, so a shift of under 0.1 eV means little. Searching 61 defects again, with three times the random moves, found a lower state at 7 of their 183 stable charges (4%).", "lines": [{"line": "Ti 2p", "atom": "Ti2", "which": "the defect's own Ti", "neighbours_in_r²SCAN": "4 C at 1.99 to 2.04 Å", "Bader_charge_in_r²SCAN_e": 1.76, "against": "the line of Ti_Si(0) in the same crystal", "shift_eV": {"r²SCAN": -0.05, "HSE06": -0.06, "PBEsol": -0.04}, "agreement_between_methods": "The three methods agree that it's within 0.1 eV of zero. They span 0.02 eV.", "parts_in_r²SCAN_eV": {"initial_state": -0.02, "screening": -0.03}, "alignment_and_images_included_in_r²SCAN_eV": -0.07, "reference_sites_in_r²SCAN": [{"neighbours": "4 C at 2.00 to 2.02 Å", "Bader_charge_e": 1.77}]}, {"line": "C 1s", "atom": "C1", "which": "part of the defect itself, on no site of C's own or sharing one", "neighbours_in_r²SCAN": "4 C at 1.63 to 1.69 Å", "Bader_charge_in_r²SCAN_e": 0.1, "against": "the mean line of C's sites in the perfect crystal", "shift_eV": {"r²SCAN": 3.38, "HSE06": 3.44, "PBEsol": 3.22}, "agreement_between_methods": "The three methods agree on the sign. They span 0.22 eV, or 7% of their mean size.", "parts_in_r²SCAN_eV": {"initial_state": 3.56, "screening": -0.18}, "alignment_and_images_included_in_r²SCAN_eV": -0.05, "reference_sites_in_r²SCAN": [{"share": 0.5, "neighbours": "4 Si at 1.88 to 1.90 Å", "Bader_charge_e": -2.73, "shift_from_the_mean_eV": -0.03}, {"share": 0.5, "neighbours": "4 Si at 1.89 Å", "Bader_charge_e": -2.73, "shift_from_the_mean_eV": 0.03}]}, {"line": "C 1s", "atom": "C8", "which": "of the C at and around the defect, the one with the largest negative initial-state shift, which is on or near a site of its own, 2.0 Å from the nearest part of the defect", "neighbours_in_r²SCAN": "3 Si at 1.86 Å and 1 Ti at 2.02 Å", "Bader_charge_in_r²SCAN_e": -2.53, "against": "the line of C on the same kind of site in the perfect crystal", "shift_eV": {"r²SCAN": -0.54, "HSE06": -0.54, "PBEsol": -0.51}, "shift_from_the_mean_line_of_all_its_sites_eV": {"r²SCAN": -0.57, "HSE06": -0.56, "PBEsol": -0.54}, "agreement_between_methods": "The three methods agree on the sign. They span 0.03 eV, or 6% of their mean size.", "parts_in_r²SCAN_eV": {"initial_state": -0.4, "screening": -0.14}, "alignment_and_images_included_in_r²SCAN_eV": -0.05, "reference_sites_in_r²SCAN": [{"is_this_atom's": true, "share": 0.5, "neighbours": "4 Si at 1.88 to 1.90 Å", "Bader_charge_e": -2.73, "shift_from_the_mean_eV": -0.03}, {"share": 0.5, "neighbours": "4 Si at 1.89 Å", "Bader_charge_e": -2.73, "shift_from_the_mean_eV": 0.03}]}], "structure_in_r²SCAN": {"shape": "One C lies on a 4-fold site of Si, with 4 C at 1.63 to 1.69 Å. One Ti lies on a 4-fold site of Si, with 4 C at 1.99 to 2.04 Å. Those two atoms are 3.08 Å apart. The site of Si that holds C is of kind 1 of 2, which has 4 C at 1.88 to 1.89 Å in the perfect crystal. The site of Si that holds Ti is of kind 1 of 2, which has 4 C at 1.88 to 1.89 Å in the perfect crystal.", "largest_force_eV_per_Å": 0.02, "triplet_above_the_closed_shell_at_this_structure_and_k_point_eV": 2.55, "nearest_and_most_shifted_atoms": {"columns": "atom, x, y and z (Å from the defect's middle), Bader charge (e), and initial-state shift (eV; C 1s, Si 2p and Ti 2p) from its own site in the perfect crystal, or for one of the defect's own atoms from its reference", "rows": ["C1 -1.538 0.004 0.037 +0.10 +3.56", "Ti2 1.539 -0.004 -0.037 +1.76 -0.02", "C3 -0.258 0.820 -0.544 -1.77 +0.36", "C4 -2.901 0.781 -0.514 -2.00 +0.73", "C5 -1.507 -0.005 1.722 -2.02 +0.77", "C6 -1.504 -1.589 -0.520 -2.01 +0.83", "C7 1.597 -1.909 -0.618 -2.50 -0.33", "C8 3.229 0.936 -0.626 -2.53 -0.40", "C9 1.591 -0.007 1.986 -2.51 -0.29", "Si10 -4.538 -0.021 0.053 +2.72 -0.06", "Si11 -0.022 0.870 -2.450 +2.69 +0.06", "Si12 -3.008 2.624 0.048 +2.71 +0.03", "Si13 -3.008 0.859 -2.445 +2.70 +0.01", "Si14 -3.022 -0.889 2.511 +2.70 -0.01", "C15 1.571 -0.003 -3.056 -2.71 +0.25", "Si16 -3.021 -2.627 0.048 +2.71 +0.00"]}, "references": {"Ti_Si(0)": "One Ti lies on a 4-fold site of Si, with 4 C at 2.00 to 2.02 Å. The site of Si that holds Ti is of kind 1 of 2, which has 4 C at 1.88 to 1.89 Å in the perfect crystal."}, "primitive_cell_Å": ["3.0779 0.0000 0.0000", "-1.5390 2.6655 0.0000", "0.0000 0.0000 10.0772"], "supercell_matrix": [[0, 4, 0], [2, -1, -1], [-5, -2, 0]], "nearest_image_Å": 12.3}, "run_times": ["r²SCAN relaxation in VASP, with core levels and a triplet's single point, 2 runs (160 atoms): 411 to 653 s each on 16 vCPUs (AMD EPYC).", "r²SCAN relaxation of the perfect cell in VASP, with core levels and Bader charges (160 atoms): 369 s on 16 vCPUs (AMD EPYC).", "r²SCAN single point in VASP, and its Bader charges in critic2, 3 runs (160 atoms): 161 to 319 s each on 16 vCPUs (AMD EPYC).", "r²SCAN single points without a core hole and with each, in VASP, from a semilocal warm-up, 3 runs (160 atoms): 727 to 1,729 s each on 16 vCPUs (AMD EPYC, Intel Xeon).", "HSE06 single point without a core hole, in VASP, from a semilocal warm-up, 3 runs (160 atoms): 464 to 724 s each on 16 vCPUs (AMD EPYC).", "HSE06 single point with a core hole, in VASP, from a semilocal warm-up, 6 runs (160 atoms): 603 to 1,177 s each on 16 vCPUs (AMD EPYC, Intel Xeon).", "PBEsol single points without a core hole and with each, in VASP, from a semilocal warm-up, 3 runs (160 atoms): 249 to 709 s each on 16 vCPUs (AMD EPYC, Intel Xeon).", "PBEsol single point without a core hole, in VASP, from a semilocal warm-up (160 atoms): 72 s on 16 vCPUs (AMD EPYC)."]}